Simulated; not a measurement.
{"formula": "Ni5SiBi", "space_group": "P4/mmm", "property": "relaxed structure and formation energy", "method": {"name": "r²SCAN", "program": "dft", "known_error": "On alloys and other crystals with few anions or none in our tests, it missed measured formation enthalpies by 0.05 eV per atom and volumes by 1.5% on average. Its competing phases and elements may have used any of our builds. Put on one zero, their energies agreed within 0.13 meV per atom in nine of ten, but about one magnetic run in fifty ended in another state."}, "notes": ["A learned potential took the relaxation's first steps, and DFT finished it. No distortion of lower symmetry was looked for, except any that an order of spins or orbitals brings, so the crystal may be unstable against one.", "The values with spin–orbit coupling rest on a further run, with no atom moved. All the others leave it out. In our tests on four compounds of Pb, formation energies lay 0.12 eV per atom below measured enthalpies on average without the coupling, and 0.03 below with it.", "The hull is built from a list of measured and predicted phases of these elements, in the same method. Most of those were relaxed by a learned potential and then loosely by DFT, which in a few left the potential's cell as it was.", "In our tests the cohesive energies of 22 transition metals missed by 0.4 eV per atom on average, and a compound carries its elements' errors in proportion.", "Without spin–orbit coupling, which lowers free atoms of Tl, Pb, Bi and Po, the cohesive energy is too high.", "The states at the Fermi level are averaged over about 0.1 eV.", "A label such as Ni1 counts that element's sites, in the structure's order.", "The formation energy is relative to ferromagnetic fcc Ni, diamond Si and rhombohedral Bi.", "Our list of phases has no other structure of this formula, so none was compared."], "structure": {"cell": {"a": 3.76, "c": 6.399}, "sites": [["Ni", "1a", 0, 0, 0], ["Ni", "4i", 0, 0.5, 0.2993], ["Si", "1b", 0, 0, 0.5], ["Bi", "1c", 0.5, 0.5, 0]], "relaxed_in": "r²SCAN", "before_relaxation": {"source": "a guess, made by putting other elements into a structure that a learned potential had relaxed, and scaling its cell", "space_group": "P4/mmm", "cell": {"a": 3.718, "c": 6.656}, "sites": [["Ni", "1a", 0, 0, 0], ["Ni", "4i", 0, 0.5, 0.305], ["Si", "1b", 0, 0, 0.5], ["Bi", "1c", 0.5, 0.5, 0]]}}, "values": {"formation_energy_eV_per_atom": -0.071, "energy_above_hull_meV_per_atom": 178, "cohesive_energy_eV_per_atom": 4.39, "band_gap_eV": 0.0, "states_at_fermi_level_per_eV_per_atom": 0.49, "unenhanced_sommerfeld_coefficient_mJ_per_K2_per_mol_of_atoms": 1.16, "density_g_per_cm3": 9.74, "volume_Å3_per_atom": 12.93, "magnetic_order": "none", "formation_energy_with_spin_orbit_eV_per_atom": -0.044, "band_gap_with_spin_orbit_eV": 0.0, "states_at_fermi_level_with_spin_orbit_per_eV_per_atom": 0.5, "dimensions_of_bonding": 3, "is_polar": false, "nearest_neighbours_Å": {"Ni–Si": 2.28, "Ni–Bi": 2.66}, "neighbours": {"Ni1": "4 Bi at 2.66 Å and 8 Ni at 2.68 Å [cuboctahedron]", "Ni2": "2 Si at 2.28 Å (111° apart), 7 Ni (1 at 2.57, 4 at 2.66 and 2 at 2.68 Å) and 2 Bi at 2.68 Å", "Si": "8 Ni at 2.28 Å [cube]", "Bi": "12 Ni (4 at 2.66 and 8 at 2.68 Å) [cuboctahedron]"}, "shortest_distances_of_other_pairs_Å": {"Si–Si": 3.76, "Bi–Bi": 3.76}, "lowest_mixture_of_other_formulas": [{"formula": "Ni3Si", "space_group": "Pm-3m", "share_of_atoms": 0.571, "formation_energy_eV_per_atom": -0.437, "structure_is_from": "the Materials Project"}, {"formula": "Ni", "share_of_atoms": 0.286}, {"formula": "Bi", "share_of_atoms": 0.143}], "energy_above_that_mixture_meV_per_atom": 178}, "notes_on_the_results": {"notes": ["No lower state came from starting with parallel spins."]}, "run_times": {"relaxation_and_ground_state": ["The learned potential PET-OMat, first guess at the structure, which DFT may not use (7 atoms): 12 s on 4 vCPUs (AMD EPYC).", "r²SCAN single point, 5 runs (7 atoms): from 5 s (384 k-points, light settings) to 9 s (968 k-points) on 4 vCPUs (AMD EPYC), summing to 38 s.", "r²SCAN relaxation (7 atoms, 392 k-points, 7 steps): 16 s on 4 vCPUs (AMD EPYC).", "r²SCAN single point with band energies (7 atoms, 486 k-points, bands at 233 k-points): 17 s on 4 vCPUs (AMD EPYC).", "r²SCAN single point with density of states (7 atoms, 216 k-points, 1,728-point k-mesh for the density of states): 13 s on 4 vCPUs (AMD EPYC).", "r²SCAN+SOC single point with density of states (7 atoms, 216 k-points, 1,728-point k-mesh for the density of states): 14 s on 16 vCPUs (AMD EPYC).", "Together these used 10 vCPU-minutes."]}}